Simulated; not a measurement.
{"formula": "Cu2Au4Al", "space_group": "I4/mmm", "property": "orbital make-up of the electronic states", "method": {"name": "r²SCAN, with Löwdin's projections of the states", "program": "our DFT code", "known_error": "In our tests on 61 crystals, our DFT code and VASP agreed within 0.05 eV on a centre and 1 point on a share nine times in ten, but another choice of orbitals often changes a share by 10 to 60% of itself, and typically moves a centre by 0.1 eV, or by 0.3 for an early metal's d and 0.7 for a metal's p."}, "notes": ["Our DFT code projects the states on free atoms' orbitals, made orthogonal by Löwdin's method, and our own script averages over energy, so counts and shares are approximate.", "A shell's centre is the mean energy of the middle 80% of its filled states, over all its element's atoms, and its marks are the means around their 10% and 90% points. Its count includes its share of the bonds, so a formally empty shell has one too.", "Energies are from the Fermi level, and states are counted down to −12 eV, or −17 for Al 3p. A shell may have gaps between its marks, so its centre is a mean and needn't be a level. Weight in a distant band can pull a mark far out, and the centre too.", "Densities of states are of both spins, and are converged to about 5%, except beside narrow peaks and in dips. Those at the Fermi level are averaged over about 0.1 eV, so beside a steep edge they take in its tail.", "These states are calculated without spin–orbit coupling, which would split Au 5d."], "caution": "Some of these results are doubtful; see the notes after them.", "values": {"filled_shells": {"Cu 3d": {"electrons_per_atom": 9.8, "centre_eV": -2.7, "lower_mark_eV": -4.7, "upper_mark_eV": -2.0}, "Au 5d": {"electrons_per_atom": 9.7, "centre_eV": -4.93, "lower_mark_eV": -6.6, "upper_mark_eV": -2.8}, "Al 3p": {"electrons_per_atom": 2.7, "centre_eV": -4.53, "lower_mark_eV": -7.7, "upper_mark_eV": -0.5}}, "states_at_the_fermi_level_per_eV_per_atom": 0.3, "mean_states_per_eV_per_atom_in_ranges_from_the_fermi_level": {"−1.5 to 0 eV": 0.27, "−0.3 to 0 eV": 0.28, "0 to 0.3 eV": 0.33, "0 to 1.5 eV": 0.28}, "shares_at_the_fermi_level_percent": {"Al 3p": 25, "Au 5d": 18, "Cu 3d": 13, "the rest": 44}, "states_at_the_fermi_level_per_eV_per_atom_of_its_element": {"Cu 3d": 0.14, "Au 5d": 0.094, "Al 3p": 0.53}}, "structure": {"cell": {"a": 5.76, "c": 6.907}, "sites": [["Cu", "4c", 0, 0.5, 0], ["Au", "8f", 0.25, 0.25, 0.25], ["Al", "2a", 0, 0, 0]], "relaxed_in": "r²SCAN", "starting_structure": "a calculated one from the Alexandria database"}, "ground_state": {"method": "r²SCAN", "program": "our DFT code", "energy_above_hull_meV_per_atom": 22, "magnetic_order": "none"}, "notes_on_the_results": {"notes": ["Within 1.5 eV of the Fermi level the density of states, per eV and atom and averaged over about 0.1 eV, is highest (0.34) at +0.15 eV. Within 1.5 eV of the Fermi level it is lowest (0.22) at +0.45 eV.", "The rest of the states lies in shells that aren't named, such as most elements' outer s, or in no orbital, as between the atoms. At the Fermi level it is so large that the named shells are a poor description. Most metals' empty p shells aren't projected on, so their neighbours' counts and shares take in part of that weight."]}, "run_times": {"this_property": ["Our DFT code, r²SCAN single point with density of states (7 atoms, 9×9×9 k-mesh, 16×16×16 k-mesh for the density of states): 19 s on 16 vCPUs (AMD EPYC)."]}}